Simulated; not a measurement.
{"formula": "CuCrTeO6", "space_group": "P4_2nm", "property": "shifts of the vibrations at Γ with pressure", "method": {"name": "harmonic modes at Γ, from force constants by displacements in r²SCAN, in cells with 2% less and more volume, with the shape and atoms relaxed, in the same magnetic order", "program": "The DFT code, with our own scripts for the modes and their slopes", "known_error": "In our only test on a metal, Sb, the slope was nearly twice the measured one, while in 14 insulators without moments, half of 62 measured slopes, all under 10 cm⁻¹ per GPa, were met within 0.4."}, "notes": ["A Grüneisen parameter is −d ln ν/d ln V, and a slope is that times the frequency over the bulk modulus, both at zero pressure and 0 K.", "Under 50 cm⁻¹ neither a Grüneisen parameter nor a slope counts as a value, since a small error in the forces can change them much.", "In our tests, two codes' Grüneisen parameters differed by up to 0.15 for lines above 170 cm⁻¹, and mostly by up to 0.4 for those from 90 to 150, and none under 90 was compared. For a line near 90 cm⁻¹ that pressure softens fast, they were −5.9 and −4.4.", "In our tests on 20 non-magnetic metals in r²SCAN, 1.5 times the k-points along each axis changed the highest line's Grüneisen parameter by 3% or less in 18, and by 10 and 14% in the other two.", "The k-points can move a metal's low modes far: in our tests a denser mesh raised one by half in one metal, and made a large imaginary one real in another.", "The values leave out spin–orbit coupling.", "The remaining notes are on the crystal's structure and ground state.", "r²SCAN binds monovalent Cu in oxides too weakly against divalent Cu and the metal, by about 0.1 eV for each Cu atom in our test against measurement. So it makes Cu₂O unstable against CuO and Cu, though the real one is stable.", "Without a U, r²SCAN can turn an insulating oxide or halide with moments into a metal.", "r²SCAN can give a metal moments that are too large, or that the real one lacks, and can choose the wrong order."], "caution": "Some of these results are doubtful; see the notes after them.", "values": {"highest_mode_slope_cm-1_per_GPa": 6.1, "highest_mode_gruneisen_parameter": 1.67, "least_gruneisen_parameter_of_modes_from_50_cm-1": -0.5, "modes": [{"frequency_cm-1": 33, "symmetry": "B1", "allowed_in": "Raman", "gruneisen_parameter": null, "slope_cm-1_per_GPa": null, "kinetic_energy_and_motion": "O 100%"}, {"frequency_cm-1": 122, "symmetry": "E", "allowed_in": "Raman and infrared", "gruneisen_parameter": 0.8, "slope_cm-1_per_GPa": 0.5, "kinetic_energy_and_motion": "Te 64%, O 17%"}, {"frequency_cm-1": 160, "symmetry": "A2", "allowed_in": "neither Raman nor infrared", "gruneisen_parameter": -0.5, "slope_cm-1_per_GPa": -0.4, "kinetic_energy_and_motion": "O 100%"}, {"frequency_cm-1": 169, "symmetry": "E", "allowed_in": "Raman and infrared", "gruneisen_parameter": 1.1, "slope_cm-1_per_GPa": 0.9, "kinetic_energy_and_motion": "Cu 65%, Cr 21%"}, {"frequency_cm-1": 190, "symmetry": "B2", "allowed_in": "Raman", "gruneisen_parameter": 1.03, "slope_cm-1_per_GPa": 1.0, "kinetic_energy_and_motion": "Te 50%, Cu 29%"}, {"frequency_cm-1": 226, "symmetry": "E", "allowed_in": "Raman and infrared", "gruneisen_parameter": 0.94, "slope_cm-1_per_GPa": 1.1, "kinetic_energy_and_motion": "Cu 44%, O 34%"}, {"frequency_cm-1": 237, "symmetry": "A2", "allowed_in": "neither Raman nor infrared", "gruneisen_parameter": -0.17, "slope_cm-1_per_GPa": -0.2, "kinetic_energy_and_motion": "O 100%"}, {"frequency_cm-1": 241, "symmetry": "E", "allowed_in": "Raman and infrared", "gruneisen_parameter": 0.17, "slope_cm-1_per_GPa": 0.2, "kinetic_energy_and_motion": "O 71%, Cu 20%"}, {"frequency_cm-1": 256, "symmetry": "B2", "allowed_in": "Raman", "gruneisen_parameter": 1.18, "slope_cm-1_per_GPa": 1.5, "kinetic_energy_and_motion": "Cu 38%, Te 30%, O 25%"}, {"frequency_cm-1": 267, "symmetry": "E", "allowed_in": "Raman and infrared", "gruneisen_parameter": -0.17, "slope_cm-1_per_GPa": -0.2, "kinetic_energy_and_motion": "O 91%"}, {"frequency_cm-1": 279, "symmetry": "E", "allowed_in": "Raman and infrared", "gruneisen_parameter": 1.1, "slope_cm-1_per_GPa": 1.5, "kinetic_energy_and_motion": "O 59%, Cu 16%, Cr 15%"}, {"frequency_cm-1": 300, "symmetry": "A1", "allowed_in": "Raman and infrared", "gruneisen_parameter": 1.42, "slope_cm-1_per_GPa": 2.1, "kinetic_energy_and_motion": "Cu 75%, Te 19%"}, {"frequency_cm-1": 301, "symmetry": "E", "allowed_in": "Raman and infrared", "gruneisen_parameter": 1.92, "slope_cm-1_per_GPa": 2.9, "kinetic_energy_and_motion": "Cr 62%, Te 26%"}, {"frequency_cm-1": 307, "symmetry": "B1", "allowed_in": "Raman", "gruneisen_parameter": 0.73, "slope_cm-1_per_GPa": 1.1, "kinetic_energy_and_motion": "O 100%"}, {"frequency_cm-1": 312, "symmetry": "B2", "allowed_in": "Raman", "gruneisen_parameter": 0.93, "slope_cm-1_per_GPa": 1.4, "kinetic_energy_and_motion": "Cr 54%, O 25%, Cu 21%"}, {"frequency_cm-1": 332, "symmetry": "E", "allowed_in": "Raman and infrared", "gruneisen_parameter": 2.12, "slope_cm-1_per_GPa": 3.5, "kinetic_energy_and_motion": "Cr 44%, Te 23%, Cu 21%"}, {"frequency_cm-1": 361, "symmetry": "A1", "allowed_in": "Raman and infrared", "gruneisen_parameter": 0.9, "slope_cm-1_per_GPa": 1.6, "kinetic_energy_and_motion": "Cr 58%, Te 33%"}, {"frequency_cm-1": 370, "symmetry": "B1", "allowed_in": "Raman", "gruneisen_parameter": 0.71, "slope_cm-1_per_GPa": 1.3, "kinetic_energy_and_motion": "O 100%"}, {"frequency_cm-1": 391, "symmetry": "A2", "allowed_in": "neither Raman nor infrared", "gruneisen_parameter": 0.77, "slope_cm-1_per_GPa": 1.5, "kinetic_energy_and_motion": "O 100%"}, {"frequency_cm-1": 418, "symmetry": "E", "allowed_in": "Raman and infrared", "gruneisen_parameter": 2.0, "slope_cm-1_per_GPa": 4.1, "kinetic_energy_and_motion": "O 94%"}, {"frequency_cm-1": 470, "symmetry": "B2", "allowed_in": "Raman", "gruneisen_parameter": 1.41, "slope_cm-1_per_GPa": 3.3, "kinetic_energy_and_motion": "O 78%"}, {"frequency_cm-1": 481, "symmetry": "A1", "allowed_in": "Raman and infrared", "gruneisen_parameter": 1.07, "slope_cm-1_per_GPa": 2.5, "kinetic_energy_and_motion": "O 90%"}, {"frequency_cm-1": 486, "symmetry": "E", "allowed_in": "Raman and infrared", "gruneisen_parameter": 1.62, "slope_cm-1_per_GPa": 3.9, "kinetic_energy_and_motion": "O 93%; stretches Cr–O"}, {"frequency_cm-1": 487, "symmetry": "A1", "allowed_in": "Raman and infrared", "gruneisen_parameter": 1.39, "slope_cm-1_per_GPa": 3.4, "kinetic_energy_and_motion": "O 77%, Cr 17%; stretches Cr–O"}, {"frequency_cm-1": 507, "symmetry": "E", "allowed_in": "Raman and infrared", "gruneisen_parameter": 1.69, "slope_cm-1_per_GPa": 4.2, "kinetic_energy_and_motion": "O 95%; stretches Cr–O"}, {"frequency_cm-1": 515, "symmetry": "B2", "allowed_in": "Raman", "gruneisen_parameter": 1.27, "slope_cm-1_per_GPa": 3.2, "kinetic_energy_and_motion": "O 93%"}, {"frequency_cm-1": 569, "symmetry": "A1", "allowed_in": "Raman and infrared", "gruneisen_parameter": 1.32, "slope_cm-1_per_GPa": 3.7, "kinetic_energy_and_motion": "O 100%"}, {"frequency_cm-1": 587, "symmetry": "B2", "allowed_in": "Raman", "gruneisen_parameter": 1.24, "slope_cm-1_per_GPa": 3.6, "kinetic_energy_and_motion": "O 80%, Cr 19%; stretches Cr–O"}, {"frequency_cm-1": 596, "symmetry": "E", "allowed_in": "Raman and infrared", "gruneisen_parameter": 1.97, "slope_cm-1_per_GPa": 5.8, "kinetic_energy_and_motion": "O 92%; stretches Te–O"}, {"frequency_cm-1": 604, "symmetry": "E", "allowed_in": "Raman and infrared", "gruneisen_parameter": 1.57, "slope_cm-1_per_GPa": 4.7, "kinetic_energy_and_motion": "O 98%; stretches Te–O"}, {"frequency_cm-1": 632, "symmetry": "E", "allowed_in": "Raman and infrared", "gruneisen_parameter": 1.99, "slope_cm-1_per_GPa": 6.2, "kinetic_energy_and_motion": "O 90%; stretches Te–O"}, {"frequency_cm-1": 644, "symmetry": "A1", "allowed_in": "Raman and infrared", "gruneisen_parameter": 1.71, "slope_cm-1_per_GPa": 5.5, "kinetic_energy_and_motion": "O 99%; stretches Te–O"}, {"frequency_cm-1": 652, "symmetry": "B2", "allowed_in": "Raman", "gruneisen_parameter": 1.9, "slope_cm-1_per_GPa": 6.1, "kinetic_energy_and_motion": "O 98%; stretches Te–O and Cr–O"}, {"frequency_cm-1": 689, "symmetry": "B2", "allowed_in": "Raman", "gruneisen_parameter": 1.53, "slope_cm-1_per_GPa": 5.2, "kinetic_energy_and_motion": "O 95%; stretches Te–O"}, {"frequency_cm-1": 701, "symmetry": "A1", "allowed_in": "Raman and infrared", "gruneisen_parameter": 1.48, "slope_cm-1_per_GPa": 5.1, "kinetic_energy_and_motion": "O 97%; stretches Te–O"}, {"frequency_cm-1": 730, "symmetry": "A1", "allowed_in": "Raman and infrared", "gruneisen_parameter": 1.72, "slope_cm-1_per_GPa": 6.2, "kinetic_energy_and_motion": "O 100%; stretches Te–O"}, {"frequency_cm-1": 738, "symmetry": "B2", "allowed_in": "Raman", "gruneisen_parameter": 1.67, "slope_cm-1_per_GPa": 6.1, "kinetic_energy_and_motion": "O 98%; stretches Te–O"}], "bulk_modulus_GPa": 202, "percent_change_of_axes_for_1_percent_of_volume": {"a": 0.41, "c": 0.18}}, "structure": {"cell": {"a": 4.536, "c": 9.013}, "sites": [["Cu", "2a", 0, 0, 0], ["Cr", "2a", 0, 0, 0.3315], ["Te", "2a", 0, 0, 0.6659], ["O", "4c", 0.191, 0.191, 0.5003], ["O", "4c", 0.1978, 0.1978, 0.827], ["O", "4c", 0.199, 0.199, 0.1691]], "relaxed_in": "r²SCAN", "starting_structure": "a calculated one from the Alexandria database"}, "ground_state": {"method": "r²SCAN", "program": "dft", "energy_above_hull_meV_per_atom": 20, "magnetic_order": "ferrimagnetic"}, "notes_on_the_results": {"notes": ["In frozen waves, with the same functional and other k-points, the mode nearest to the one at 33 cm⁻¹ lies at 56, so that frequency is doubtful.", "The line at 33 cm⁻¹ would turn imaginary within the range of volume, so its slope holds only close to the relaxed crystal.", "If it's really a metal, free electrons largely hide the infrared lines.", "A separate calculation of its harmonic spectrum, by frozen waves, found no imaginary mode at its own wavevectors."]}, "run_times": {"this_property": ["r²SCAN relaxation in a fixed cell, 5 runs (18 atoms, 486 k-points, spin-polarised): from 49 s (2 steps) to 81 s (4 steps) on 16 vCPUs (AMD EPYC), summing to 5.3 min.", "r²SCAN finite-difference Γ-point phonons with their ground state, 3 runs (18 atoms, 486 k-points, spin-polarised): 49 to 64 min each on 16 vCPUs (Intel Xeon), summing to 2.7 h.", "Together these used 45 vCPU-hours."]}}